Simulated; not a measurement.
{"formula": "TlAg(BF4)2", "space_group": "R-3", "property": "orbital make-up of the electronic states", "method": {"name": "r²SCAN, with Löwdin's projections of the states", "program": "our DFT code", "known_error": "In our tests on 61 crystals, our DFT code and VASP agreed within 0.05 eV on a centre and 1 point on a share nine times in ten, but another choice of orbitals often changes a share by 10 to 60% of itself, and typically moves a centre by 0.1 eV, or by 0.3 for an early metal's d and 0.7 for a metal's p."}, "notes": ["Our DFT code projects the states on free atoms' orbitals, made orthogonal by Löwdin's method, and our own script averages over energy, so counts and shares are approximate.", "A shell's centre is the mean energy of the middle 80% of its filled states, over all its element's atoms, and its marks are the means around their 10% and 90% points. Its count includes its share of the bonds, so a formally empty shell has one too.", "What a shell has below the lowest energy that is counted, as in the 2s bands of N, O and F, is left out, so its count can be short.", "Energies are from the valence-band top, and states are counted down to −12 eV, or −17 for Tl 6s. A shell may have gaps between its marks, so its centre is a mean and needn't be a level. Weight in a distant band can pull a mark far out, and the centre too.", "The shares of the highest filled and the lowest empty state are means over any states that are degenerate with them. Those within 0.3 eV can differ, since a flatter band nearby can outweigh that state.", "These states are calculated without spin–orbit coupling, which would split Tl 6p.", "The remaining notes are on the crystal's structure and ground state.", "r²SCAN puts Cu's and Ag's filled d levels too high, so such a compound's gap is typically 1 to 2 eV too narrow, and can close.", "With spin–orbit coupling a gap in r²SCAN is usually too narrow, so it needn't be nearer the real one than the gap without."], "caution": "Some of these results are doubtful; see the notes after them.", "values": {"filled_shells": {"Tl 6s": {"electrons_per_atom": 1.9, "centre_eV": -2.19, "lower_mark_eV": -5.0, "upper_mark_eV": -1.3}, "Tl 6p": {"electrons_per_atom": 0.3, "centre_eV": -4.43, "lower_mark_eV": -7.0, "upper_mark_eV": -3.2}, "Ag 4d": {"electrons_per_atom": 10.0, "centre_eV": -0.4, "lower_mark_eV": -1.2, "upper_mark_eV": 0.0}, "B 2p": {"electrons_per_atom": 0.8, "centre_eV": -6.64, "lower_mark_eV": -6.8, "upper_mark_eV": -5.9}, "F 2p": {"electrons_per_atom": 5.5, "centre_eV": -4.45, "lower_mark_eV": -7.2, "upper_mark_eV": -2.8}}, "shares_within_0.3_eV_of_the_valence_band_top_percent": {"Ag 4d": 88, "F 2p": 10, "the rest": 1}, "shares_within_0.3_eV_of_the_conduction_band_bottom_percent": {"Tl 6p": 28, "F 2p": 4, "B 2p": 2, "the rest": 66}, "shares_of_the_highest_filled_state_percent": {"Ag 4d": 86, "F 2p": 12, "the rest": 1}, "shares_of_the_lowest_empty_state_percent": {"Tl 6p": 32, "F 2p": 3, "B 2p": 2, "the rest": 64}}, "structure": {"cell": {"a": 5.096, "c": 23.097}, "sites": [["Tl", "3a", 0, 0, 0], ["Ag", "3b", 0, 0, 0.5], ["B", "6c", 0, 0, 0.2486], ["F", "6c", 0, 0, 0.3096], ["F", "18f", 0.0345, 0.2757, 0.7711]], "relaxed_in": "r²SCAN", "starting_structure": "a calculated one from the Alexandria database"}, "ground_state": {"method": "r²SCAN", "program": "our DFT code", "energy_above_hull_meV_per_atom": 13, "magnetic_order": "none"}, "repeats": [{"of": "the analysis of the shells", "report": ["Our own script projected VASP's r²SCAN states of our DFT code's structure on free atoms' orbitals, made orthogonal by Löwdin's method, so counts and shares are approximate.", "Filled states per atom, of the shells that this analysis covers, with their centre, and in brackets their mean energies around the 10% and the 90% mark: Tl 6s, 1.9 electrons at −2.19 eV (−4.99 to −1.31); Tl 6p, 0.3 electrons at −4.41 eV (−7.01 to −3.21); Ag 4d, 10.0 electrons at −0.40 eV (−1.22 to −0.02); B 2p, 0.8 electrons at −6.65 eV (−6.81 to −5.89); F 2p, 5.5 electrons at −4.45 eV (−7.21 to −2.83).", "Energies are from the valence-band top, and states are counted down to −12 eV, or −17 for Tl 6s. A shell may have gaps between its marks, and a little weight in a distant band can pull either one far out."]}, {"of": "the analysis of the band edges", "report": ["Our own script projected VASP's r²SCAN states of our DFT code's structure on free atoms' orbitals, made orthogonal by Löwdin's method, so counts and shares are approximate.", "States within 0.3 eV of the valence-band top: 88% Ag 4d and 10% F 2p. The highest filled state itself is 86% Ag 4d and 12% F 2p.", "States within 0.3 eV of the conduction-band bottom: 28% Tl 6p, 4% F 2p, 2% B 2p and 66% in other orbitals. The lowest empty state itself is 32% Tl 6p, 3% F 2p, 2% B 2p and 64% in other orbitals.", "The analysis covers only Tl 6s, Tl 6p, Ag 4d, B 2p and F 2p, so any other shell, such as the s of Ag, counts among the other orbitals, however large its part."]}], "notes_on_the_results": {"notes": ["The rest of the states lies in shells that aren't named, such as most elements' outer s, or in no orbital, as between the atoms. At the conduction-band bottom it is so large that the named shells are a poor description. Most metals' empty p shells aren't projected on, so their neighbours' counts and shares take in part of that weight."]}, "run_times": {"this_property": ["Our DFT code, r²SCAN single point with density of states (12 atoms, 6×6×6 k-mesh, 13×13×13 k-mesh for the density of states): 24 s on 16 vCPUs (Intel Xeon)."]}}